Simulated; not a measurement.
{"formula": "C16H36Ag2N4O5", "space_group": "C2", "property": "relaxed structure and formation energy", "method": {"name": "r²SCAN+rVV10", "program": "dft", "known_error": "On molecular and organic crystals with hydrogen in our tests, none with a Hubbard U, it put 14 formation energies 0.1 eV per atom below their measured enthalpies, and made volumes 5% too small, on average. Its competing phases and elements may have used one too. Put on one zero, their energies agreed within 0.13 meV per atom in nine of ten, but about one magnetic run in fifty ended in another state."}, "notes": ["The hull is built from a list of measured and predicted phases of these elements, in the same method. Most of those were relaxed by a learned potential and then loosely by DFT, which in a few left the potential's cell as it was.", "In our tests the cohesive energies of 22 transition metals missed by 0.4 eV per atom on average, and a compound carries its elements' errors in proportion.", "The formation energy leaves out zero-point energy, which matters with so much hydrogen, and in our tests those of compounds rich in N–H bonds lay 0.06 to 0.19 eV per atom below their measured enthalpies.", "An organic compound can lie far above the hull and still keep, since its bonds change only over high barriers.", "The groups are judged by their atoms' distances, and leave out bonds to metals.", "A label such as C1 counts that element's sites, in the structure's order.", "The formation energy is relative to fcc Ag, graphite, O₂ molecules, N₂ molecules and H₂ molecules.", "Our list of phases has no other structure of this formula, so none was compared.", "r²SCAN+rVV10 puts Cu's and Ag's filled d levels too high, so such a compound's gap is typically 0.6 to 1.1 eV too narrow, and can close."], "structure": {"cell": {"a": 19.713, "b": 5.146, "c": 13.553, "beta": 128.69}, "sites": [["Ag", "4c", 0.1675, -0.0044, 0.0795], ["C", "4c", 0.0065, 0.5055, 0.272], ["C", "4c", 0.0358, 0.2846, 0.8228], ["C", "4c", 0.1046, 0.0116, 0.5427], ["C", "4c", 0.1433, 0.1462, 0.6682], ["C", "4c", 0.172, 0.9889, 0.5221], ["C", "4c", 0.2087, 0.4789, 0.2439], ["C", "4c", 0.2246, 0.0069, 0.778], ["C", "4c", 0.2479, 0.3439, 0.3687], ["O", "2a", 0, 0.7914, 0], ["O", "4c", 0.0122, 0.1321, 0.1726], ["O", "4c", 0.1179, 0.271, 0.8951], ["N", "4c", 0.1321, 0.3356, 0.1389], ["N", "4c", 0.2369, 0.6447, 0.102], ["H", "4c", -0.0092, 0.6767, 0.7735], ["H", "4c", 0.0034, 0.9075, 0.0603], ["H", "4c", 0.0321, 0.5589, 0.6986], ["H", "4c", 0.0476, 0.1185, 0.465], ["H", "4c", 0.0727, 0.4562, 0.354], ["H", "4c", 0.0817, 0.8169, 0.5426], ["H", "4c", 0.0922, 0.4603, 0.0655], ["H", "4c", 0.0966, 0.1554, 0.6863], ["H", "4c", 0.096, 0.2746, 0.1655], ["H", "4c", 0.1443, 0.8962, 0.4315], ["H", "4c", 0.1605, 0.3477, 0.6655], ["H", "4c", 0.1892, 0.6775, 0.2479], ["H", "4c", 0.1916, 0.185, 0.5175], ["H", "4c", 0.1952, 0.5243, 0.0269], ["H", "4c", 0.1983, 0.331, 0.3811], ["H", "4c", 0.2062, 0.8081, 0.7842], ["H", "4c", 0.214, 0.1913, 0.9014], ["H", "4c", 0.2352, 0.6432, 0.6359]], "relaxed_in": "r²SCAN+rVV10", "before_relaxation": {"source": "a measured one from the Crystallography Open Database", "space_group": "C2", "cell": {"a": 19.868, "b": 5.205, "c": 13.828, "beta": 128.45}, "sites": [["Ag", "4c", 0.1679, 0, 0.0802], ["C", "4c", 0, 0.506, 0.2594], ["C", "4c", 0.0411, 0.2846, 0.8323], ["C", "4c", 0.1062, 0.0168, 0.5457], ["C", "4c", 0.145, 0.1514, 0.6683], ["C", "4c", 0.1726, 0.983, 0.5255], ["C", "4c", 0.2094, 0.4783, 0.2455], ["C", "4c", 0.2246, 0.012, 0.7759], ["C", "4c", 0.2483, 0.3434, 0.3673], ["O", "2a", 0, 0.7854, 0], ["O", "4c", 0.006, 0.1358, 0.1622], ["O", "4c", 0.1219, 0.2708, 0.9019], ["N", "4c", 0.1343, 0.3342, 0.1425], ["N", "4c", 0.2376, 0.6499, 0.1072], ["H", "4c", 0.0019, 0.6618, 0.7821], ["H", "4c", 0.0026, 0.8666, 0.0486], ["H", "4c", 0.0315, 0.5355, 0.7085], ["H", "4c", 0.0574, 0.1194, 0.4772], ["H", "4c", 0.0599, 0.4634, 0.3278], ["H", "4c", 0.0839, 0.8464, 0.5453], ["H", "4c", 0.0999, 0.444, 0.0768], ["H", "4c", 0.1017, 0.159, 0.6819], ["H", "4c", 0.1029, 0.2771, 0.1665], ["H", "4c", 0.1469, 0.8845, 0.4486], ["H", "4c", 0.1605, 0.3298, 0.6645], ["H", "4c", 0.1895, 0.6525, 0.2486], ["H", "4c", 0.1896, 0.1538, 0.5156], ["H", "4c", 0.2007, 0.5401, 0.0427], ["H", "4c", 0.205, 0.3343, 0.381], ["H", "4c", 0.2067, 0.8374, 0.7825], ["H", "4c", 0.219, 0.1908, 0.8964], ["H", "4c", 0.236, 0.6655, 0.6367]]}}, "values": {"formation_energy_eV_per_atom": -0.327, "energy_above_hull_meV_per_atom": 95, "cohesive_energy_eV_per_atom": 4.25, "band_gap_eV": 4.17, "gap_is_direct": false, "least_direct_gap_eV": 4.37, "density_g_per_cm3": 1.8, "volume_Å3_per_atom": 8.52, "magnetic_order": "none", "covalent_groups_of_non_metals_per_formula_unit": {"C2H3O2": 2, "C6H14N2": 2, "H2O": 1}, "dimensions_of_bonding": 1, "is_polar": true, "nearest_neighbours_Å": {"O–H": 0.98, "N–H": 1.02, "C–H": 1.09, "C–O": 1.26, "Ag–N": 2.17}, "neighbours": {"Ag": "2 N at 2.17 and 2.21 Å (157° apart) and 1 O at 2.48 Å [AgN₂O, with angles of 84, 116 and 157°; 1 more O at 2.95 Å]", "C1": "3 H (2 at 1.09 and 1 at 1.10 Å) and 1 C at 1.52 Å", "C2": "2 O at 1.26 and 1.27 Å (124° apart) and 1 C at 1.52 Å", "C3, C4, C5 and C8": "2 H at 1.09 to 1.10 Å (106 to 107° apart) and 2 C at 1.52 to 1.53 Å (C–C–C 111°)", "C6 and C7": "1 H at 1.11 Å, 1 N at 1.47 to 1.48 Å and 2 C at 1.52 Å", "O1": "2 H at 0.98 Å (105° apart)", "O2": "1 C at 1.26 Å", "O3": "1 C at 1.27 Å and 1 Ag at 2.48 Å (C–O–Ag 109°)", "N1 and N2": "2 H at 1.02 to 1.03 Å (105 to 107° apart), 1 C at 1.47 to 1.48 Å and 1 Ag at 2.17 to 2.21 Å (C–N–Ag 112 to 113°)", "H1, H3, H4, H5, H6, H8, H10, H11, H12, H13, H15, H16 and H18": "1 C at 1.09 to 1.11 Å", "H2": "1 O at 0.98 Å, facing 1 O at 1.83 Å (O–H···O 178°)", "H7": "1 N at 1.02 Å, facing 1 O at 2.23 Å (N–H···O 144°)", "H9, H14 and H17": "1 N at 1.02 to 1.03 Å, facing 1 O at 1.86 to 1.95 Å (N–H···O 166 to 176°)"}, "lowest_mixture_of_other_formulas": [{"formula": "NH3·H2O", "space_group": "Pbca", "share_of_atoms": 0.444, "formation_energy_eV_per_atom": -0.675}, {"formula": "CH4", "space_group": "I-43m", "share_of_atoms": 0.278, "formation_energy_eV_per_atom": -0.258, "structure_is_from": "the Materials Project"}, {"formula": "C", "share_of_atoms": 0.198}, {"formula": "H2O", "space_group": "R-3", "share_of_atoms": 0.048, "formation_energy_eV_per_atom": -1.067, "structure_is_from": "the Materials Project"}, {"formula": "Ag", "share_of_atoms": 0.032}], "energy_above_that_mixture_meV_per_atom": 95}, "measured": ["Measured at 130 K: a = 19.868 Å, b = 5.205 Å, c = 13.828 Å and β = 128.45° (Kalf et al., CrystEngComm, 2006; COD 7203622). The relaxed volume is 4.2% smaller. In the measured cell, the relaxed fractional coordinates put every atom but H within 0.14 Å of its measured place, and every H within 0.29 Å. A measured place of H is often rough, above all where it was found with X-rays, which hardly see H and put it too near the atom that it is bonded to."], "notes_on_the_results": {"notes": ["DFT reaches this structure both by itself and after a learned potential has taken the relaxation's first steps. No distortion of lower symmetry was looked for, except any that an order of spins or orbitals brings, so the crystal may be unstable against one.", "The strongest bonds, judged by their lengths, form chains and separate H₂O groups, and the shortest contact between those is O–H at 1.83 Å. Between atoms other than H it is O–O at 2.81 Å.", "No moments survive from a start with parallel spins.", "The band gap is indirect, from the zone-boundary point k = (0.5, 0.5, −0.5) to the zone-boundary point k = (1, 0, 0). The least direct gap lies at a point near k = (0.1, 0.47, −0.1). Here k is in the reciprocal axes of the conventional cell."]}, "run_times": {"relaxation_and_ground_state": ["The learned potential PET-MAD, first guess at the structure, which DFT may not use (63 atoms): 44 s on 4 vCPUs (AMD EPYC).", "r²SCAN+rVV10 single point, 2 runs (63 atoms, 24 k-points, spin-polarised): 21 s each on 16 vCPUs (AMD EPYC).", "r²SCAN+rVV10 relaxation, 4 runs (63 atoms): from 20 s (12 k-points, 5 steps) to 65 s (24 k-points, 12 steps) on 16 vCPUs (AMD EPYC), summing to 2.5 min.", "r²SCAN+rVV10 single point with band energies, 3 runs (63 atoms, 24 k-points): from 20 s (bands at 15 k-points) to 42 s (bands at 65 k-points) on 16 vCPUs (AMD EPYC), summing to 93 s.", "Together these used 78 vCPU-minutes."]}}